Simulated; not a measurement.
{"formula": "NaSr2InCl6", "space_group": "R3", "property": "spin–orbit splittings at the band edges", "method": {"name": "r²SCAN with spin–orbit coupling", "program": "dft", "known_error": "In our tests on 11 semiconductors with no atom heavier than tellurium, r²SCAN's split-off energies were typically 5% under the measured ones (in Carrier and Wei, arXiv:cond-mat/0403409), while its gaps are usually too narrow, and its spin splittings have had only one test against measurement (Sakano et al., arXiv:1205.3005)."}, "notes": ["The bands, and so the gap, were made self-consistent with spin–orbit coupling, with no atom moved.", "Coordinates of k are in the reciprocal axes of the conventional cell.", "The remaining notes are on the crystal's structure and ground state.", "The gap of a halide in r²SCAN+rVV10 is typically 25 to 35% too narrow, by our tests."], "structure": {"cell": {"a": 7.439, "c": 19.196}, "sites": [["Na", "3a", 0, 0, 0], ["Sr", "3a", 0, 0, 0.2051], ["Sr", "3a", 0, 0, 0.6949], ["In", "3a", 0, 0, 0.4821], ["Cl", "9b", 0.0197, 0.3568, 0.2703], ["Cl", "9b", 0.0735, 0.7102, 0.7683]], "relaxed_in": "r²SCAN+rVV10", "starting_structure": "a calculated one from the Alexandria database"}, "values": {"r²SCAN_gap_without_the_coupling_eV": 3.85, "r²SCAN_gap_with_the_coupling_eV": 3.83, "valence_top_at": "near k = (0.13, 0.04, 1.46)", "conduction_bottom_at": "zone-boundary point k = (0, 0, 1.5)", "valence_spin_splitting_meV": 2, "conduction_spin_splitting_meV": 0, "conduction_spin_splitting_coefficient_α_eV_Å": 0.07}, "ground_state": {"method": "r²SCAN+rVV10", "program": "dft", "energy_above_hull_meV_per_atom": 82, "magnetic_order": "none"}, "notes_on_the_results": {"notes": ["Without the coupling, neither edge is a threefold level that lies clear of the other bands, so no split-off energy is given.", "Spins at the valence edge: the band's two branches lie 2.2 meV apart. The edge lies 0.147 Å⁻¹ from the zone-boundary point k = (0, 0, 1.5), where time reversal makes them meet, and 3.4 meV higher than the band there. That is more than the splitting, so the edge has been moved by something else, and no linear coefficient describes it.", "Spins at the conduction edge: the band's two branches lie within 1 meV of each other. Near the zone-boundary point k = (0, 0, 1.5) they part by 2αk, with a linear coefficient α of 0.07 eV Å across [0 0 1] and next to nothing along it. The spins circle round the point at right angles to k, in Rashba's pattern. Their component along any one axis makes up at most 50% of their squared length, with each direction of k weighted by its splitting squared. Rashba's pattern makes up 90% of the spins' squared length, with the same weights."]}, "run_times": {"this_property": ["r²SCAN single point, 2 runs (10 atoms): 10 s (3×3×3 k-mesh) and 22 s (5×5×5 k-mesh) on 4 vCPUs (Intel Xeon).", "r²SCAN single point with band energies, 2 runs (10 atoms, 3×3×3 k-mesh): 10 s (bands at 4 k-points) and 23 s (bands at 42 k-points) on 4 vCPUs (Intel Xeon).", "r²SCAN+SOC single point with band energies (10 atoms, 3×3×3 k-mesh, with a search for the band edges over many further k-points): 48 s on 16 vCPUs (Intel Xeon).", "Together these used 17 vCPU-minutes."]}}